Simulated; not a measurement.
{"property": "core-level binding energies and their shifts (XPS)", "surface": "AlN(10-10), with one NH₂ on each top Al and one H on each top N", "species": "HfCl4 (hafnium tetrachloride), adsorbed whole. Its Hf is bonded to 2 N of the surface. It accepts 4 hydrogen bonds.", "structure_from": "r²SCAN+rVV10 in our DFT code relaxed it, after a search with a learned potential. It's the lowest structure found in which the adsorbate stays whole, and its reactions, which may lead lower, weren't searched for. In that functional it lies at -2.24 eV from the clean slab and the free adsorbate.", "series": ["Core levels after adsorption of the compounds MCl4 on AlN(10-10), with one NH₂ on each top Al and one H on each top N, changing the central atom M", "Core levels after adsorption of HfCl4 on AlN(10-10), changing how the surface is ended"], "slab": "The slab was cut from the bulk crystal, with 4 bilayers and the same ending on its back. That and the lowest 2 bilayers are held. The best arrangements from annealing with the learned potential PET-MAD-S were at most 0.01 eV lower in DFT. Here its cell has 48 Al, 60 N, 36 H, Hf and 4 Cl in all, on 0.93 nm², which makes 1.08 of the added species per nm².", "definition": "A binding energy is the energy that takes one electron out of that atom's core shell, with the other electrons relaxed and the nuclei held, as in the main line of an X-ray photoelectron spectrum (XPS). It counts from the clean face's vacuum level, with the substrate's own lines held where they are on the clean face, as spectra are aligned in practice. A measured spectrum counts from the sample's Fermi level, and so lies several eV lower, so it's the distances between the lines here, the substrate's included, that compare with one. A shift is this line less the other, so that a positive one is a higher binding energy. Its initial-state part is the change in the depth of the shell's Kohn–Sham level without a hole, and its final-state part is the rest, which is negative where the hole is better screened. Satellites, multiplets and vibrations are left out.", "method": "Plane-wave PAW DFT in VASP 6.6.1, in r²SCAN, HSE06 and PBEsol, all on that one structure, with a cutoff of 450 eV, real-space projectors, Gaussian smearing of 0.05 eV, the Γ point, and the Coulomb kernel cut off across the vacuum. The PAW files are Al_GW, N_GW, H, Hf_sv_GW and Cl_GW. Each energy is the difference of two self-consistent total energies, with and without the hole (ΔSCF). The hole is spherical and has no spin, and the rest of the core is frozen. The runs have no spin. The electron leaves the slab. Our own classical correction turns the thin slab, with a hole in every cell, into a thick solid with one hole. It treats the hole as a charge in a layered dielectric (after Komsa and Pasquarello, Phys. Rev. Lett. 110, 095505, 2013), whose permittivity is the slab's own answer to a field in r²SCAN. With a hole the bands' fillings are held, with few or no empty bands, so VASP's warnings of too few bands and of their order are expected. The energy is minimised until a step gains under 3 meV, or for at most 16 steps (twice, if those still gain over 30), in PBEsol from the ground state's orbitals, and then in each other functional from the last one's. That aims at the state which grows out of the ground state, though where the hole pulls an empty level down, electrons can drift into it. Charges are Bader's, from critic2, and count the hole's own. They're only a rough guide to a shift, since a hole makes its atom's basin swell, and the border between two atoms of one element moves easily. So a species' gain of Bader electrons overstates what the hole draws from the slab, most of all where its atom is bonded to the surface. A bond here is a distance within about 0.4 Å of the sum of two covalent radii.", "scale": "The calculation gives only differences, so each functional is made to match one measured line of each element, which no shift depends on: Hf 4f7/2 at 14.2 eV from the Fermi level in hafnium (as given by the X-Ray Data Booklet), with HSE06 made to match r²SCAN on HfCl4 gas instead; Cl 2p3/2 at 207.39 eV in HCl gas (as given by Beach, 1985); N 1s at 405.52 eV in NH3 gas (as given by Jana and Herbert, 2023); Al 2p3/2 at 72.7 eV from the Fermi level in aluminium (as given by Preobrajenski et al., 2021), with HSE06 made to match r²SCAN on AlCl3 gas instead. ", "known_errors": "Our lab check was on OH, water and small molecules on oxides, half of them on TiO₂. r²SCAN missed 14 measured shifts between two lines of one element in one sample by 0.30 eV on average, or 11% of their mean size (HSE06 by 0.31 eV and PBEsol by 0.29 eV), and by 1.1 at most, and had the right sign in 14 of the 14 of 0.2 eV or more. It missed 4 distances between lines of unlike elements by 0.34 eV on average, or 0.16% (HSE06 by 0.26 eV and PBEsol by 0.53 eV), and by 0.5 at most. That met our own marks. It had no case like this one, with such a species on this sort of substrate, so these values' errors may be larger. A transition metal's own line in a compound is less sure: r²SCAN missed 6 measured shifts of Ti, Cr, Fe and Co between gases by 0.45 eV on average, or 18% (HSE06 by 0.30 eV). The scale of Hf and Al is set in a metallic crystal, and carries over to other materials less well. On such scales r²SCAN's binding energies of gases were off from measurements by -0.1 to +0.1 eV for Sn, -1.2 to -0.3 eV for Ti, -1.1 to -0.3 eV for Cr, +0.3 to +0.4 eV for Fe and +0.2 to +0.9 eV for Co (at most 0.3%), and no other element was tested. A distance between such a line and another element's has that error too, and shifts between like compounds should be surer. On the molecules by which we chose the PAW files, r²SCAN's shifts differed on average from those of all-electron PySCF, whose whole core relaxes, by 0.04 eV for Hf (2%; 3 molecules; 0.25 eV in the final-state part alone), 0.09 eV for Cl (3%; 7 molecules; 0.03 eV in the final-state part alone), 0.04 eV for N (1%; 8 molecules; 0.02 eV in the final-state part alone) and 0.15 eV for Al (6%; 6 molecules; 0.09 eV in the final-state part alone). In tests on a few insulators and semiconductors, a line moved by 0.03 eV on average and 0.16 at most with the holes twice as far apart, at the same coverage (21 holes, in PBEsol); by 0.03 eV on average and 0.10 at most with a thicker slab (9 holes, in PBEsol); by 0.01 eV on average and 0.08 at most with a finer k-mesh (15 holes, in PBEsol); by 0.03 eV on average and 0.13 at most with a cutoff of 600 eV and exact projectors (9 holes, in r²SCAN). Between our thin slabs of one compound, the distance of the substrate's own lines from each other varies by up to about 0.4 eV (0.7 in SrTiO₃). No shift of a surface species from a free molecule was checked against measurements, and such a one also has the error of the face's vacuum level. The lines are for this coverage, and include the field of the species in the other cells. In three PBEsol tests outside metals, a quarter of the coverage moved a line by 0.14 to 0.37 eV, or 14 to 27% of the species' change to the vacuum level. A line also depends on its structure: bonds 0.02 Å shorter moved one molecule's Hf 4f by 0.22 eV.", "substrate": {"about": "Its own lines are of a hole on one atom near the clean slab's middle, which is only 6 Å under its outermost atoms, moved by their initial-state shifts to the mean of that element's atoms there.", "binding_energy_eV": {"Al 2p3/2": {"r²SCAN": 77.44, "HSE06": 77.36, "PBEsol": 77.21}, "N 1s": {"r²SCAN": 400.87, "HSE06": 400.94, "PBEsol": 400.94}}, "electronic_permittivity_in_the_slab's_middle_in_r²SCAN": 4.1, "change_of_the_vacuum_level_from_the_clean_face's_in_r²SCAN_eV": 2.24}, "lines": [{"line": "Hf 4f7/2", "atom": "Hf1", "which_is": "Hf in HfCl4, bonded to 4 Cl, and to 2 N of the surface", "atoms_like_it_with_itself": 1, "bond_lengths_ang": {"Cl": [2.36, 2.36, 2.42, 2.44], "surface N": [2.33, 2.34]}, "height_over_the_clean_face's_outermost_heavy_atom_ang": 1.8, "binding_energy_eV": {"r²SCAN": 21.04, "HSE06": 21.01, "PBEsol": 20.59}, "shifts": [{"from": "free HfCl4's Hf bonded to 4 Cl", "eV": {"r²SCAN": -3.23, "HSE06": -3.26, "PBEsol": -3.3}, "initial-state_part_in_r²SCAN_eV": -2.11, "final-state_part_in_r²SCAN_eV": -1.12}], "in_r²SCAN": {"bader_charge_without_and_with_the_hole_e": [2.44, 2.45], "species'_gain_of_bader_electrons_with_the_hole": 0.27, "correction_for_the_hole's_images_already_included_eV": 4.31}}, {"line": "Cl 2p3/2", "atom": "Cl2", "which_is": "Cl in HfCl4, bonded to Hf", "atoms_like_it_with_itself": 4, "bond_lengths_ang": {"Hf": [2.36]}, "height_over_the_clean_face's_outermost_heavy_atom_ang": 3.2, "binding_energy_eV": {"r²SCAN": 202.48, "HSE06": 202.47, "PBEsol": 202.5}, "shifts": [{"from": "free HfCl4's Cl bonded to Hf", "eV": {"r²SCAN": -3.65, "HSE06": -3.68, "PBEsol": -3.64}, "initial-state_part_in_r²SCAN_eV": -2.64, "final-state_part_in_r²SCAN_eV": -1.01}], "in_r²SCAN": {"bader_charge_without_and_with_the_hole_e": [-0.63, 0.09], "species'_gain_of_bader_electrons_with_the_hole": 0.15, "range_of_the_like_atoms'_initial-state_shifts_from_this_one_eV": [-0.01, 0.4], "correction_for_the_hole's_images_already_included_eV": 4.46}}, {"line": "N 1s", "atom": "N3", "which_is": "surface N bonded to 2 H and Al, and to Hf of the species", "atoms_like_it_with_itself": 2, "bond_lengths_ang": {"H": [1.02, 1.02], "Al": [1.88], "species Hf": [2.33]}, "height_over_the_clean_face's_outermost_heavy_atom_ang": 0.1, "binding_energy_eV": {"r²SCAN": 402.66, "HSE06": 402.71, "PBEsol": 402.59}, "shifts": [{"from": "the substrate's own line", "eV": {"r²SCAN": 1.8, "HSE06": 1.77, "PBEsol": 1.65}, "initial-state_part_in_r²SCAN_eV": 0.9, "final-state_part_in_r²SCAN_eV": 0.9}], "in_r²SCAN": {"bader_charge_without_and_with_the_hole_e": [-1.57, -1.4], "correction_for_the_hole's_images_already_included_eV": 4.06}}], "agreement_of_the_functionals": {"shifts_whose_sign_they_agree_on": 3, "shifts_whose_sign_they_disagree_on": 0, "their_mean_span": "0.09 eV, or 3% of the shifts' mean size"}, "clean_face's_top_atoms'_binding_energies_in_r²SCAN_eV": ["N bonded to 2 H and Al, 0.0 Å deep: 401.86", "N bonded to H and 3 Al, 1.8 Å deep: 401.85", "N bonded to 4 Al, 2.7 Å deep: 400.91"], "structure": {"about": "In Å, with z along the outward normal. The atoms with lines are numbered, and the rest of the species and the slab's nearest atoms follow.", "cell_ang": [[10.556, 0.0, 0.0], [-4.685, 8.773, 0.0], [0.0, 0.0, 27.0]], "atoms": ["Hf1 0.00 0.00 0.00", "Cl2 -1.51 -1.10 1.45", "N3 -1.43 -0.68 -1.71", "Cl -1.27 2.04 -0.27", "Cl 1.27 -2.00 -0.58", "Cl 1.59 0.89 1.50", "H -2.26 -0.24 -1.30", "H -1.60 -1.67 -1.52", "Al -1.52 -0.30 -3.55", "N 1.36 0.91 -1.67", "H 0.84 -4.33 -1.06", "H 1.35 -5.85 -1.27", "H 2.50 -1.36 -2.62", "H -0.14 -2.74 -2.63", "H -1.53 4.40 -1.42", "H 1.45 1.85 -1.27", "H -3.73 -1.86 -0.98", "H -2.49 1.69 -2.65", "H 2.24 0.47 -1.43", "N -2.40 1.38 -3.62", "H 0.12 3.24 -2.69", "N -3.95 -2.41 -1.80", "H -0.59 5.67 -1.10", "N -2.61 -1.53 -4.44", "N 0.13 -0.07 -4.42", "N -0.06 -3.01 -3.61", "N 0.91 -5.08 -1.74", "N -0.79 4.98 -1.81", "N 2.68 -1.55 -3.61", "H 3.62 1.91 -1.05"]}, "run_times": ["the ground state of a slab in VASP, in PBEsol and then r²SCAN and then HSE06, with its answer to a field (149 atoms): 1,497 s on 16 vCPUs (AMD EPYC).", "a core hole of a slab in VASP, in PBEsol and then r²SCAN and then HSE06, 3 runs (149 atoms): 654 to 959 s each on 16 vCPUs (AMD EPYC, Intel Xeon)."]}